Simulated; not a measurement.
{"formula": "BaMgMo2O8", "space_group": "P-3m1", "property": "Bader charges", "method": {"name": "r²SCAN, with Bader's analysis of the density", "program": "our DFT code", "known_error": "In our tests on over 100 crystals, our DFT code's and VASP's mean charges of an element differed by 0.01 e in the median, and by about 0.3 e at most, in perchlorates, where our DFT code's match a calculation with all the electrons."}, "notes": ["Sites are numbered by element in the order of the structure's list, and are given only where an element's atoms differ by 0.05 e or more.", "A Bader charge is not an oxidation state: in a salt it's usually smaller, and in an alloy it also counts how the atoms share the space.", "Our own script averages the atoms' charges, and gives any maximum of the density on a bond between two like atoms of a non-metal or metalloid to those atoms.", "The remaining notes are on the crystal's structure and ground state.", "In a wide-gap oxide of Ti, V, Nb, Ta, Mo or W, the gap in r²SCAN is typically 0 to 15% below the measured edge of absorption, by our tests."], "structure": {"cell": {"a": 5.715, "c": 7.141}, "sites": [["Ba", "1a", 0, 0, 0], ["Mg", "1b", 0, 0, 0.5], ["Mo", "2d", "1/3", "2/3", 0.247], ["O", "2d", "1/3", "2/3", 0.0018], ["O", "6i", 0.1626, 0.8374, 0.3199]], "relaxed_in": "r²SCAN", "starting_structure": "a calculated one from the Alexandria database"}, "values": {"mean_charges_e": {"Ba": 1.68, "Mg": 1.78, "Mo": 2.72, "O": -1.11}, "charges_of_unlike_sites_e": {"O1": -1.03, "O2": -1.14}, "mean_basin_volumes_Å3": {"Ba": 24.6, "Mg": 4.6, "Mo": 11.2, "O": 17.9}}, "ground_state": {"method": "r²SCAN", "program": "our DFT code", "energy_above_hull_meV_per_atom": 19, "magnetic_order": "none"}, "notes_on_the_results": {"notes": ["The basins leave out 3% of the cell, where the density is under 0.001 electrons per bohr³."]}, "run_times": {"this_property": ["Our DFT code, r²SCAN single point with Bader charges (12 atoms, 243 k-points): 13 s on 4 vCPUs (AMD EPYC)."]}}